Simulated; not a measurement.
{"formula": "La2RuAgC", "space_group": "P4/mmm", "property": "Bader charges", "method": {"name": "r²SCAN, with Bader's analysis of the density", "program": "our DFT code", "known_error": "In our tests on over 100 crystals, our DFT code's and VASP's mean charges of an element differed by 0.01 e in the median, and by about 0.3 e at most, in perchlorates, where our DFT code's match a calculation with all the electrons."}, "notes": ["A Bader charge is not an oxidation state: in a salt it's usually smaller, and in an alloy it also counts how the atoms share the space.", "Our own script averages the atoms' charges, and gives any maximum of the density on a bond between two like atoms of a non-metal or metalloid to those atoms.", "Electrons between the atoms, as in an electride, count as an atom's unless the density has a maximum there."], "structure": {"cell": {"a": 5.359, "c": 3.899}, "sites": [["La", "2e", 0, 0.5, 0.5], ["Ru", "1a", 0, 0, 0], ["Ag", "1c", 0.5, 0.5, 0], ["C", "1b", 0, 0, 0.5]], "relaxed_in": "r²SCAN", "starting_structure": "a calculated one from the Alexandria database"}, "values": {"mean_charges_e": {"La": 1.51, "Ru": -0.53, "Ag": -1.04, "C": -1.45}, "mean_basin_volumes_Å3": {"La": 22.6, "Ru": 24.5, "Ag": 29.4, "C": 12.8}}, "ground_state": {"method": "r²SCAN", "program": "our DFT code", "energy_above_hull_meV_per_atom": 9, "magnetic_order": "none"}, "run_times": {"this_property": ["Our DFT code, r²SCAN single point with Bader charges (5 atoms, 784 k-points): 14 s on 4 vCPUs (AMD EPYC)."]}}